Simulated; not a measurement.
{"formula": "UIrGa", "space_group": "P-62m", "property": "Mössbauer parameters", "of": {"nucleus": "193Ir"}, "method": {"name": "r²SCAN", "program": "dft", "known_error": "These runs use the DFT code's usual PAW data, as the ground state did."}, "notes": ["The hyperfine field rests on the calculated magnetic order, leaves out its orbital and dipolar parts, which can be as large, and isn't given as a value. It has hardly been tested at this nucleus, and may be several times off.", "Spin–orbit coupling is left out, which can move the gradients at and beside U and Ir. In our tests it moved some heavy elements' by next to nothing, and Bi's in Bi₂Se₃ by over half.", "The gradients are those of the magnetic state, whose order, uneven filling of the orbitals or slight distortion can give a site a gradient or an asymmetry that the structure's symmetry forbids.", "The remaining notes are on the crystal's structure and ground state.", "A partly filled 5f shell has several states in r²SCAN, and a calculation can end in one that is up to 0.1 eV per atom above the lowest, with another gap and another ranking of the magnetic orders. In our tests, r²SCAN's volumes for metals with moments on uranium ran from 4% too small to 7% too large.", "DFT can miss strong correlation in the 5f bands of uranium, so the real states at the Fermi level may be quite different.", "r²SCAN can give a metal moments that are too large, or that the real one lacks, and can choose the wrong order."], "caution": "The crystal's structure or ground state is in some doubt; see the notes after the results.", "values": {"sites": {"Ir1": {"isomer_shift_mm_per_s": 0.84, "quadrupole_splitting_mm_per_s": -0.44, "Vzz_1e21_V_per_m2": -2.84, "asymmetry": 0.03, "Vzz_axis": "at right angles to c", "contact_hyperfine_field_T": null}, "Ir2": {"isomer_shift_mm_per_s": 2.31, "quadrupole_splitting_mm_per_s": 6.33, "Vzz_1e21_V_per_m2": 41.0, "asymmetry": 0.04, "Vzz_axis": "along c", "contact_hyperfine_field_T": null}}, "mean_isomer_shift_mm_per_s": 1.82}, "structure": {"cell": {"a": 7.019, "c": 3.991}, "sites": [["U", "3f", 0.4216, 0, 0], ["Ir", "1a", 0, 0, 0], ["Ir", "2d", "1/3", "2/3", 0.5], ["Ga", "3g", 0.7604, 0, 0.5]], "relaxed_in": "r²SCAN", "starting_structure": "a calculated one from the Open Quantum Materials Database"}, "ground_state": {"method": "r²SCAN", "program": "dft", "energy_above_hull_meV_per_atom": 0, "magnetic_order": "antiferromagnetic", "kind_of_order_is_decided_in_this_method": false}, "notes_on_the_results": {"notes": ["The parameters are for atoms at rest. Velocities are for the γ ray of 73 keV. The splitting has the sign of eQVzz, for the ground level's tabulated quadrupole moment Q of +751 mb (Stone, IAEA, INDC(NDS)-0833, 2021). A site's number counts its element's sites in the structure's order.", "At Ir1 the calculation gives a contact hyperfine field of size 1.1 T.", "At Ir2 the calculation gives a contact hyperfine field of zero.", "By Löwdin's projections in the DFT code, Ir1's d orbitals hold 7.94 electrons, and dxy + dx²−y² − (dxz + dyz)/2 − dz² is −0.03, with z along the axis of Vzz; Ir2's d orbitals hold 7.84 electrons, and dxy + dx²−y² − (dxz + dyz)/2 − dz² is +0.02, with z along the axis of Vzz. These counts move charge from anions to cations, so they compare only between sites with like neighbours, and to about 0.03 electron. A positive imbalance makes Vzz more positive, but uneven p orbitals, which aren't counted, often outweigh it.", "The isomer shift is against Ir metal, from the density at the nucleus by a straight line that is fitted to the measured shifts of 7 sites. So few sites make the known error itself unsure, and five of them are complex ions, which we calculated in salts of our own choice.", "The remaining notes are on the crystal's structure and ground state.", "The ground state's moments on uranium are the spins alone, without the orbital moments that spin–orbit coupling brings. The real moments on uranium, and their order, may be quite different, and in many such metals they vanish.", "In its magnetic order, a distortion shifts atoms by up to 0.02 Å, which is averaged out in the structure that is given."]}, "run_times": {"this_property": ["r²SCAN single point with electric field gradients (18 atoms, 576 k-points, spin-polarised): 7.9 min on 16 vCPUs (Intel Xeon).", "r²SCAN single point with electric field gradients on a coarser k-mesh as a check (18 atoms, 245 k-points, spin-polarised): 5.1 min on 16 vCPUs (Intel Xeon).", "r²SCAN single point (18 atoms, 288 k-points, spin-polarised): 2.7 min on 16 vCPUs (AMD EPYC).", "Together these used 4.2 vCPU-hours."]}}